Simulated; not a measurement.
{"film": "amorphous In–Ga–Zn oxide (In:Ga:Zn = 2:1:3)", "defect": "one added H", "method": "Plane-wave PAW DFT in VASP 6.6.1, with the potentials In_d, Ga_d_GW, Zn, O and H, at 450 eV, in a periodic amorphous cell of about 72 metal atoms, made self-consistent at the one k-point (¼, ¼, ¼). Each run begins with a rough one in PBEsol, which in a charged cell gives a BRMIX warning, as it starts from neutral atoms. Every run is a single point at a structure that r²SCAN relaxed in our DFT code, in a cell that a learned potential had quenched. A defect's structure is a minimum from a search about one site. It needn't be the lowest there, nor its charge the stable one. The cell has one defect for about 100 O, and a uniform background cancels any charge. Its O are matched to the perfect film's by the least movement, which also names any vacant site, and a distance from the defect is from the nearest of that site and its H. r²SCAN and LAK are meta-GGAs, and HSE06 is a screened hybrid. A quadrupole coupling, as NMR sees it, is C_Q = eQV_zz/h, where V_zz is the largest principal value in size of the electric field gradient at the nucleus, with the atoms at rest and no spin. η is that tensor's asymmetry, from 0 to 1, and near 1 the sign of C_Q means little. Q is 2.85783 for ²H, −25.58 for ¹⁷O, 772 for ¹¹⁵In, 107 for ⁷¹Ga and 122 for ⁶⁷Zn, in mb (Pyykkö, Mol. Phys. 116, 1328, 2018), the last good to 8%. The cores are frozen, so their polarisation is left out. The atoms described are any H, any hydroxyl's O, the nearest metal to any H on metal and, where electrons are trapped, the nearby metal or pair of metals whose spheres gain most s electrons in r²SCAN. Beside an H, those must also match the metals that hold the electrons in our DFT code. If that leaves no O or no metal, the most changed one is added, which is that within 4 Å whose 1s level the defect moves most, up or down. In, Ga and Zn count as bonded to O within 2.65, 2.35 and 2.5 Å, and to H within 2.45, 2.2 and 2.25, and H to O within 1.3.", "film's_making": "The film is modelled by 7 cubic, periodic and stoichiometric cells of 162 atoms, with no surface and no hydrogen of their own. A learned potential cooled each from a melt, at 10 K/ps from 1,900 to 700 K, at no pressure. 3 more of this film's cells were dropped for beginning to crystallise. r²SCAN relaxed the cells to zero pressure, though a cube keeps a shear stress of about 1 GPa, and aged them: it put a vacancy (neutral, and +2) or a proton at each O, or a hydride beside each metal atom, relaxed, undid that and relaxed again, and kept any form that was over 0.04 eV lower with no O–O or metal–metal bond. A wider search can still find lower ones. A sputtered or ALD film isn't made so, and its structure may differ.", "known_errors": "Against PySCF's r²SCAN with all electrons in 11 small molecules, the gradients at In, Ga and Zn were on average 10 to 12% too small with the usual potentials, and 2 to 4% with semicore ones, which free the next s and p shells. With either they were about 4% too small at O, and 3% too large at H. In four cells of amorphous InGaZnO₄, semicore potentials raised In's by 10%, Ga's by 9% and Zn's by 4%. No value here is corrected for that. In five defects' cells with the usual potentials, a cutoff of 600 eV or four k-points moved an element's in r²SCAN by under 1% on average. No larger cell was tried, and no second code has repeated a film.", "lab_check": "Against seven measured couplings of Zn, Ga and O in crystalline oxides and hydroxides, r²SCAN's median miss was 20%, which misses our bar of 15%, LAK's 20% and HSE06's 18%. r²SCAN's were 20 to 26% too small at three Ga, 43% at the one Zn, and up to 17% too large at three O. With semicore potentials, which we tried afterwards, its median miss was 18%. We found none at In or H, or in a film.", "series": "Quadrupole couplings: added H atoms in amorphous In–Ga–Zn oxide (In:Ga:Zn = 2:1:3)", "cell": {"name": "cell 3, site 151", "atoms_with_no_defect": "In24 Ga12 Zn36 O90", "side_Å": 12.69, "film's_density_g/cm³": 6.06}, "charge": "−1", "hydrogen_is": "a hydroxyl", "atoms_within_4_Å_of_the_defect_or_described_below,_by_their_numbers_in_this_cell,_xyz_in_Å": "H 162: 0.00 0.00 0.00; O 77: 0.02 -0.71 0.67; O 159: -0.39 1.62 -1.42; Zn 56: -1.57 -0.27 1.92; In 6: 1.82 -0.11 1.74; Zn 65: -0.69 2.41 0.44; O 130: -2.14 1.23 0.79; O 87: 0.63 1.88 1.72; Zn 67: 1.49 1.23 -1.80; O 146: 2.42 1.12 -0.10; In 21: -0.23 -2.64 -0.70; In 12: -2.34 0.50 -1.35; O 151: -2.36 -1.59 -1.25; Zn 68: 1.83 -1.84 -2.38; O 76: 1.59 -0.07 -3.28; O 153: -0.93 -3.43 1.13; O 156: 1.56 -2.05 2.81; O 127: -3.31 -1.14 1.64; O 120: 1.81 -3.44 0.14", "about_this_form": ["In r²SCAN this form's highest filled level lies over the conduction edge or within 0.3 eV of it, so in a larger cell the band may take its electrons.", "Its H is bonded as at charge +1, and metals nearby trap the two further electrons. Except in Ga-rich films with no In, such forms nearly always lie over their site's form at +1 in HSE06, even with the Fermi level at the conduction edge."], "nuclei": [{"nucleus": "²H of atom 162", "is": "a hydroxyl's H", "neighbours_(and_how_many_O_each_metal_has)": "nearest O at 0.972 and 2.18 Å; its O has Zn at 2.07 Å (4 O), In at 2.18 Å (6 O), In at 2.38 Å (5 O)", "C_Q_MHz": {"r²SCAN": 0.277, "LAK": 0.277, "HSE06": 0.279}, "η": {"r²SCAN": 0.02, "LAK": 0.02, "HSE06": 0.02}}, {"nucleus": "¹⁷O of atom 77", "is": "a hydroxyl's O", "neighbours_(and_how_many_O_each_metal_has)": "Zn at 2.07 Å (4 O), In at 2.18 Å (6 O), In at 2.38 Å (5 O); H at 0.972 Å", "from_the_defect_Å": 0.97, "in_the_perfect_film": "Zn at 1.98 Å (4 O), In at 2.10 Å (6 O), In at 2.12 Å (5 O)", "moved_from_there_Å": 0.19, "in_the_perfect_film_in_r²SCAN": {"C_Q_MHz": 4.93, "η": 0.45}, "C_Q_MHz": {"r²SCAN": -6.0, "LAK": -6.41, "HSE06": -6.0}, "η": {"r²SCAN": 0.24, "LAK": 0.23, "HSE06": 0.29}}, {"nucleus": "¹¹⁵In of atom 21", "is": "a metal with a share of the trapped electrons", "neighbours": "O at 2.12, 2.28, 2.34, 2.38 and 2.43 Å; nearest metal Zn at 2.77 Å", "from_the_defect_Å": 2.74, "in_the_perfect_film": "O at 2.09, 2.12, 2.12, 2.16 and 2.22 Å; nearest metal Zn at 3.14 Å", "moved_from_there_Å": 0.44, "s_electrons_gained_in_r²SCAN": 0.13, "in_the_perfect_film_in_r²SCAN": {"C_Q_MHz": 69, "η": 0.24}, "C_Q_MHz": {"r²SCAN": -325, "LAK": -338, "HSE06": -358}, "η": {"r²SCAN": 0.43, "LAK": 0.41, "HSE06": 0.42}}, {"nucleus": "⁶⁷Zn of atom 68", "is": "a metal with a share of the trapped electrons", "neighbours": "O at 2.01, 2.05 and 2.09 Å; nearest metal In at 2.77 Å", "from_the_defect_Å": 3.52, "in_the_perfect_film": "O at 1.94, 1.95, 2.01 and 2.14 Å; nearest metal Zn at 2.74 Å", "moved_from_there_Å": 0.27, "s_electrons_gained_in_r²SCAN": 0.06, "in_the_perfect_film_in_r²SCAN": {"C_Q_MHz": -20.9, "η": 0.85}, "C_Q_MHz": {"r²SCAN": 8.4, "LAK": 9.1, "HSE06": 9.4}, "η": {"r²SCAN": 0.42, "LAK": 0.61, "HSE06": 0.66}}], "other_atoms_within_4_Å": {"columns": "the atom (and its neighbours), its distance from the defect in Å, C_Q in MHz in the perfect film in r²SCAN, the same here in r²SCAN, LAK and HSE06, and η here in r²SCAN", "rows": ["O 159 (In2Zn2) 2.18 1.87 1.61 1.49 1.77 0.76", "Zn 56 (4 O) 2.49 21.0 23.2 23.6 23.6 0.84", "In 6 (6 O) 2.52 -141 116 115 123 0.27", "Zn 65 (4 O) 2.55 14.4 16.1 16.3 16.3 0.35", "O 130 (In2Zn2) 2.59 -1.73 -1.53 -1.41 -1.68 0.67", "O 87 (In3Zn) 2.62 1.54 1.82 1.75 1.82 0.67", "Zn 67 (4 O) 2.64 18.2 18.3 18.7 18.5 0.51", "O 146 (In2Zn2) 2.67 -2.24 -2.55 -2.44 -2.64 0.09", "In 12 (6 O) 2.75 190 213 212 223 0.92", "O 151 (In3Ga, was In3) 3.11 2.31 -2.18 -2.00 -2.48 0.47", "O 76 (InZn3, was InZn2) 3.65 3.55 -3.05 -2.96 -3.34 0.46", "O 153 (InZn2) 3.73 3.76 4.30 3.91 4.51 0.68", "O 156 (In2Zn2) 3.82 1.69 1.35 1.28 1.43 0.88", "O 127 (GaZn3) 3.86 1.39 1.00 0.97 0.99 0.42", "O 120 (In2Zn2, was In2Zn) 3.89 4.80 2.98 2.93 3.37 0.45"]}, "run_times": ["r²SCAN ground state, with core levels and field gradients, in VASP, 2 runs (162 to 163 atoms): 637 to 853 s each on 16 vCPUs (AMD EPYC, Intel Xeon).", "LAK ground state, with core levels and field gradients, in VASP (163 atoms): 748 s on 16 vCPUs (AMD EPYC).", "HSE06 ground state, with core levels and field gradients, in VASP (163 atoms): 2,914 s on 16 vCPUs (AMD EPYC)."]}